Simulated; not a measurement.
{"formula": "C9H13N5S2", "space_group": "P-1", "property": "effective masses", "method": {"name": "r²SCAN+rVV10 without spin–orbit coupling or phonons, as the bare bands' conductivity masses, averaged over each edge's carriers at 300 K", "program": "The DFT code and BoltzTraP2 26.3.1"}, "notes": ["A carrier's mass is the harmonic mean over directions.", "The distance to the next band is the least at one k-point, among the states within 0.1 eV of the edge.", "Coordinates of k are in the reciprocal axes of the conventional cell.", "The remaining notes are on the crystal's structure and ground state.", "In a crystal of molecules, the gap in r²SCAN+rVV10 was typically 35 to 45% narrower than by G₀W₀ in our tests."], "values": {"electron_mass_mₑ": 7.3, "electron_masses_by_direction_mₑ": {"at 20° from b": 3.8, "at 33° from the normal to the bc plane": 9.1, "at 10° from the normal to the ab plane": 28}, "electron_density_of_states_mass_mₑ": 7.3, "effective_density_of_conduction_states_at_300_K_per_cm3": 5e+20, "conduction_bottom_at": "zone-boundary point k = (0.5, 0.5, 0.5)", "distance_to_the_next_conduction_band_eV": 0.01, "hole_mass_mₑ": 5.6, "hole_masses_by_direction_mₑ": {"at 32° from [1−10]": 3.5, "at 21° from [110]": 6.7, "at 9° from [10−1]": 10}, "hole_density_of_states_mass_mₑ": 5.4, "effective_density_of_valence_states_at_300_K_per_cm3": 3.2e+20, "valence_top_at": "zone-boundary point k = (0, 0.5, −0.5)", "distance_to_the_next_valence_band_eV": 0.07}, "structure": {"cell": {"a": 5.807, "b": 9.292, "c": 10.934, "alpha": 89.26, "beta": 73.73, "gamma": 75.2}, "sites": [["C", "2i", 0.0314, 0.2321, 0.3378], ["C", "2i", 0.0994, 0.0767, 0.3208], ["C", "2i", 0.1273, 0.6124, 0.0715], ["C", "2i", 0.1538, 0.6906, 0.7135], ["C", "2i", 0.1666, 0.9201, 0.8015], ["C", "2i", 0.1843, 0.1491, 0.9115], ["C", "2i", 0.2594, 0.7653, 0.7829], ["C", "2i", 0.2739, 0.5984, 0.3575], ["C", "2i", 0.3495, 0.8421, 0.3841], ["H", "2i", 0.0134, 0.5519, 0.1381], ["H", "2i", 0.0595, 0.8129, 0.331], ["H", "2i", 0.1171, 0.2881, 0.3917], ["H", "2i", 0.1334, 0.8261, 0.1354], ["H", "2i", 0.1114, 0.5633, 0.3525], ["H", "2i", 0.1296, 0.582, 0.9753], ["H", "2i", 0.2176, 0.5701, 0.6977], ["H", "2i", 0.3158, 0.5802, 0.0798], ["H", "2i", 0.3242, 0.5598, 0.4436], ["H", "2i", 0.3556, 0.0533, 0.4216], ["H", "2i", 0.4011, 0.9408, 0.9075], ["H", "2i", 0.4065, 0.7075, 0.8226], ["H", "2i", 0.4302, 0.5487, 0.2745], ["N", "2i", 0.0053, 1.0038, 0.2511], ["N", "2i", 0.0328, 0.7713, 0.1], ["N", "2i", 0.2123, 0.759, 0.3576], ["N", "2i", 0.2579, -0.0002, 0.875], ["N", "2i", 0.2738, 0.9936, 0.3768], ["S", "2i", 0.368, 0.2248, 0.972], ["S", "2i", 0.3925, 0.2317, 0.5698]], "relaxed_in": "r²SCAN+rVV10", "starting_structure": "a measured one from the Crystallography Open Database"}, "ground_state": {"method": "r²SCAN+rVV10", "program": "dft", "energy_above_hull_meV_per_atom": 137, "magnetic_order": "none"}, "notes_on_the_results": {"on_the_method": {"known_error": "We have no test on crystals of molecules or on bands as narrow as its electrons' and holes', whose masses depend strongly on the functional, and whose real carriers often hop as small polarons."}}, "run_times": {"this_property": ["r²SCAN+rVV10 single point with band energies, 5 runs (58 atoms, 24 k-points): from 11 s (bands at 1 k-point) to 1.7 min (bands at 320 k-points) on 16 vCPUs (Intel Xeon), summing to 4.2 min.", "BoltzTraP2, band interpolation and Boltzmann transport (58 atoms, 9 bands, 305 irreducible k-points): 3 s on 4 vCPUs (Intel Xeon).", "Together these used 68 vCPU-minutes."]}}